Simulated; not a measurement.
{"formula": "Mg2InAlF8", "space_group": "C2/m", "property": "spin–orbit splittings at the band edges", "method": {"name": "r²SCAN with spin–orbit coupling", "program": "dft", "known_error": "In our tests on 11 semiconductors with no atom heavier than tellurium, r²SCAN's split-off energies were typically 5% under the measured ones (in Carrier and Wei, arXiv:cond-mat/0403409), while its gaps are usually too narrow, and its spin splittings have had only one test against measurement (Sakano et al., arXiv:1205.3005)."}, "notes": ["The bands, and so the gap, were made self-consistent with spin–orbit coupling, with no atom moved.", "The crystal has an inversion, which with time reversal keeps every level twofold, so no band's spins are split.", "Coordinates of k are in the reciprocal axes of the conventional cell.", "The remaining notes are on the crystal's structure and ground state.", "The gap of a halide in r²SCAN is typically 25 to 35% too narrow, by our tests."], "values": {"r²SCAN_gap_without_the_coupling_eV": 3.95, "r²SCAN_gap_with_the_coupling_eV": 3.92, "valence_top_at": "zone-boundary point k = (0.5, 0.5, −0.5)", "conduction_bottom_at": "zone-boundary point k = (0.5, 0.5, 0)", "valence_spin_splitting_meV": 0, "valence_spin_splitting_coefficient_α_eV_Å": 0, "conduction_spin_splitting_meV": 0, "conduction_spin_splitting_coefficient_α_eV_Å": 0}, "structure": {"cell": {"a": 7.945, "b": 6.017, "c": 7.184, "beta": 107.89}, "sites": [["Mg", "4i", 0.4496, 0, 0.7713], ["In", "2a", 0, 0, 0], ["Al", "2c", 0, 0, 0.5], ["F", "4i", 0.2336, 0, 0.5572], ["F", "4i", 0.3432, 0, 0.9851], ["F", "8j", 0.017, 0.2181, 0.6835]], "relaxed_in": "r²SCAN", "starting_structure": "a calculated one from the Alexandria database"}, "ground_state": {"method": "r²SCAN", "program": "dft", "energy_above_hull_meV_per_atom": 121, "magnetic_order": "none"}, "notes_on_the_results": {"notes": ["Without the coupling, neither edge is a threefold level that lies clear of the other bands, so no split-off energy is given."]}, "run_times": {"this_property": ["r²SCAN+SOC single point with band energies (12 atoms, 75 k-points, with a search for the band edges over many further k-points): 9 s on 16 vCPUs (AMD EPYC)."]}}